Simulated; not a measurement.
{"formula": "Ag8In", "space_group": "I4/mmm", "property": "electric field gradients and quadrupole couplings", "method": {"name": "r²SCAN", "program": "dft", "known_error": "In our tests on 74 crystals, 83 quadrupole couplings of various elements lay typically 10% from the measured ones, and within 25% four times in five, though small ones can be far off."}, "notes": ["The gradients are for atoms at rest. Vzz is the tensor's principal value of largest size. A coupling is the size of eQVzz/h, for the isotope's tabulated quadrupole moment Q (Stone, IAEA, INDC(NDS)-0833, 2021). A site's number counts its element's sites in the structure's order.", "Spin–orbit coupling is left out, which can move the gradients at and beside In. In our tests it moved some heavy elements' by next to nothing, and Bi's in Bi₂Se₃ by over half."], "caution": "Some of these results are doubtful; see the notes after them.", "structure": {"cell": {"a": 8.74, "c": 4.187}, "sites": [["Ag", "8h", 0.3315, 0.3315, 0], ["Ag", "8i", 0.3354, 0, 0], ["In", "2a", 0, 0, 0]], "relaxed_in": "r²SCAN", "starting_structure": "a calculated one from the Alexandria database"}, "values": {"sites": {"Ag1": {"Vzz_1e21_V_per_m2": -1.27, "asymmetry": 0.53}, "Ag2": {"Vzz_1e21_V_per_m2": 0.73, "asymmetry": 0.68}, "In": {"Vzz_1e21_V_per_m2": 1.58, "asymmetry": 0.0, "Vzz_axis": "along c", "isotope": "115In", "quadrupole_coupling_size_MHz": 29.5, "highest_NQR_line_MHz": 4.91}}}, "ground_state": {"method": "r²SCAN", "program": "dft", "energy_above_hull_meV_per_atom": 7, "magnetic_order": "none"}, "notes_on_the_results": {"notes": ["By Löwdin's projections, In's p orbital along the axis of Vzz holds 0.86 electrons, and the two across it 0.94 each on average. These counts move charge from anions to cations, so they compare only between sites with like neighbours, and to about 0.03 electron. In our tests an imbalance of under 0.2 electron followed the gradient poorly.", "At Ag1 and Ag2, a coarser mesh of k-points may change the gradient by up to a quarter, or by 0.04 × 10²¹ V/m² where it is small."]}, "run_times": {"this_property": ["r²SCAN single point with electric field gradients (9 atoms, 2,560 k-points): 15 s on 16 vCPUs (AMD EPYC).", "r²SCAN single point with electric field gradients (9 atoms, 1,215 k-points): 21 s on 4 vCPUs (AMD EPYC).", "r²SCAN single point (9 atoms, 648 k-points): 24 s on 4 vCPUs (AMD EPYC).", "Together these used 7.0 vCPU-minutes."]}}